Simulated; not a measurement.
{"title": "the first reaction of H• near the Si–Si back bond of (*Si)(*SiF)SiF₂, on Si(110), with one F on each top Si atom (after 1 F₂)", "sort": "an etchant's first reaction at a bond", "process": "chemical etching, by neutral molecules or atoms in a vacuum, with no ions, light or solvent", "equation": "the surface + H(g) → H (on the site's own Si49), with the surface's Si49–Si56 parted", "notation": "A star marks an atom that is bound to the rest of the solid, a dot a dangling bond, and (g) one molecule or atom in the gas.", "surface": "Si(110), with one F on each top Si atom. It was made from the H-ended face, with F in place of each H. The surface had already been through (*Si)(*SiF)₂SiF + F₂(g) → (*Si)(*SiF)SiF₂ + *SiF₂. Each earlier step gave the lowest such product that a search found, whatever its barrier.", "molecules": ["H, hydrogen atom"], "method": {"slab": "The slab was cut from the bulk crystal, with 5 atomic layers and an H-capped back. The lowest layer and its H are held. For this record DFT relaxed all but the 24 held atoms of the slab's 86 (Si₆₀H₁₂F₁₄), in a periodic cell of 11.53 by 10.87 Å at 90° (1.25 nm²) that is 25 Å high. The cell's sides and the held atoms' places were set beforehand, with our DFT code, another plane-wave PAW code.", "dft": "Plane-wave PAW DFT in VASP 6.6.1, with a cutoff of 500 eV, a 2×2 mesh of k-points shifted from Γ by 0.5 and 0.5 of a step, Gaussian smearing of 0.01 eV and a dipole correction. Each gas is one molecule in a box, at the same cutoff. The PAW datasets are VASP's F_GW_new, H_GW and Si, whose projectors are applied in real space on slabs. Structures were converged on r²SCAN+rVV10's own forces, to 0.03 eV/Å unless a doubt says otherwise, by our optimiser, in which a learned potential only chooses the next point. Each energy is then a single point from a fresh start, with its total moment held at a whole number. Where a closed shell on a slab had orbitals that polarise easily, or a narrow gap, a start with opposed moments was tried too, and a triplet if that won, if the gap was narrow or, in r²SCAN+rVV10, if one atom had filled and empty levels close together. A molecule with a small gap was tried at other total moments. Other methods began from r²SCAN+rVV10's moments, and on a slab kept an open shell's total. The lowest state is given, and that search can miss a lower one. The values in HSE06-D3(BJ), rev-vdW-DF2 and RPBE are such single points on r²SCAN+rVV10's structures, and not those methods' own minima or saddles. RPBE has no dispersion term, so can put a state that dispersion binds, as it does a large adsorbed molecule, far too high. Short launches in RPBE start each run, seed its spins, and print the charges of r²SCAN+rVV10's orbitals, which they then hold still. Their energies and forces, of which VASP can warn, aren't used. HSE06's exact exchange is on VASP's coarser grid (PRECFOCK = Fast), which by an estimate puts about 1% of such cases off by 0.02 to 0.05 eV, or over 10% of a small value.", "search": "Paths were searched with the potential PET-MAD (PET-MAD-S 1.6, learned from r²SCAN without spin), with D3(BJ) added. From 2 choices of reacting atoms it relaxed 80 poses with the bonds half made, tried to climb from 16 of them to saddles, and drove the bonds from 10 other starts, and found 5 paths, repeats included. The choices were of these sorts: at the reacting atom; at its neighbour. One of the lowest paths was then tried in DFT. A lower path, or another reaction altogether, may exist. Any barrier between the gas and the path's start wasn't searched for in DFT. Beside those counts, a second search from 37 new starts, with another learned potential, offered DFT no further path. Paths that begin after some other reaction were refused.", "clusters": "A value “on a cluster” is the slab's in HSE06-D3(BJ), plus the named method's less HSE06-D3(BJ)'s on H10F3Si5, which is cut from each structure around the reacting atoms, with H on its 9 cut bonds. A gas is its own cluster. Those runs are PySCF's, all-electron and scalar-relativistic (X2C), with density fitting and no counterpoise correction. The functionals are in x2c-TZVPPall with added diffuse functions, and the VV10 and rVV10 terms are evaluated on densities that were converged without them. CCSD(T) is on restricted Hartree–Fock orbitals in x2c-TZVPPall, with a frozen core, and without the empty natural orbitals that MP2 and HSE06 hardly fill. MP2 adds those orbitals and the step to x2c-QZVPPall with diffuse functions, without extrapolating. Whatever the cluster leaves out, such as most of a molecule's binding by dispersion, stays the hybrid's. As a test of the cut, the change from r²SCAN+rVV10 to HSE06-D3(BJ) in the reaction energy differs by 0.04 eV between cluster and slab, or 3% of that value. In six steps of deposition, ωB97M-V's values on a cluster lay a mean 0.07 eV (6%) from its values on the whole slab in our DFT code, mostly binding more, and 0.19 eV (25%) for one adsorption.", "zero_point_terms": "They are harmonic, from the vibrations of 6 atoms at and around the reacting bonds, with all the others held. DFT's are from central differences of 0.03 Å, which soften the turning of an X–H, so that a free H₂'s or HF's reads up to about 200i cm⁻¹. "}, "known_errors": ["For five abstractions of H from silanes and germane by H or Br atoms in the gas, whose measured activation energies are 0.03 to 0.22 eV, r²SCAN+rVV10 and HSE06-D3(BJ) gave no barrier, and CCSD(T) on r²SCAN+rVV10's paths was 67% too low, so all missed our mark. The highest step of one atom's removal didn't predict the measured activation energies of eight whole etches of Si and SiO₂, and missed our mark. Three of those, all by halogens or their atoms, had a stage for which no path to a stable product was found, and the other five were off by 0.8 eV on average (about 80%). These checks, and any counts of repeated searches, are from calculations in our DFT code, another code. The quickest 26 of 28 steps that were searched afresh in both codes had the same sort of outcome, though in one a search found only a part of the path. Their r²SCAN+rVV10 barriers and other energies differed by a mean 0.018 eV (under 2%), and by at most 0.05 eV but for two reaction energies (0.13 and 0.28 eV), whose searches probably found different products. The other 2 weren't compared.", "In a random 44 steps with a whole barrier, a harder search from another seed moved that by a mean 0.04 eV (3%), and lowered no highest saddle by over 0.05 eV, but in two it found only a barrier 0.3 or 0.5 eV (5 or 48%) higher. Of eight with a partial or stray path, it lowered one by 1.05 eV (75% of those barriers' mean). Of 11 with no barrier, it gave a saddle in one. ", "Energies are electronic ones, extrapolated to no smearing, with no zero-point, thermal or entropy terms and no spin–orbit coupling. They hold for this slab and coverage, and the slab's size wasn't varied for this case.", "A surface that earlier steps prepared may not be in its lowest form. ", "Only this bond was searched, so the etchant may react more easily at another. ", "An earlier step can leave the site far uphill, by up to 4 eV on diamond and SiC and about 1 eV on H-ended (110) faces of Si and Ge. The next step can relieve that strain, which may then be half or more of its reaction energy."], "doubts": ["Semilocal DFT spreads an unpaired electron too widely, which usually lowers a radical's barriers, and can remove them.", "Some of these results are doubtful; see the notes after them."], "reacting_bonds": {"mechanism_searched": "A search for the cleavage of just this bond found no path from the whole etchant and surface. So this one asked only for the radical's binding to either of its atoms, and the equation tells what followed.", "how_the_search_began": "at the reacting atom", "bonds_to_form": ["Si49–H87"]}, "outcome": "No barrier was found along this path. DFT followed it downhill to the reacted state. It starts 0.08 eV below the reactants apart, with the gas's nearest atom 2.9 Å from one of the surface's.", "values": [{"quantity": "barrier from the path's start to its end", "definition": "No saddle was found, in r²SCAN+rVV10. The other methods didn't test that.", "eV": {"r²SCAN+rVV10": 0.0}}, {"quantity": "reaction energy", "definition": "The energy of the path's end less that of the reactants apart. It's negative where the step releases energy. The product is the minimum in which this path ends, and may not be the lowest.", "eV": {"r²SCAN+rVV10": -1.31, "CCSD(T) on a cluster": -1.26, "HSE06-D3(BJ)": -1.26, "rev-vdW-DF2": -1.35, "RPBE": -1.0, "ωB97M-V on a cluster": -1.28}, "agreement": "The slab's 3 methods with dispersion agree on the sign, and span 0.09 eV, or 7% of r²SCAN+rVV10's value. RPBE, without dispersion, has the same sign as r²SCAN+rVV10.", "zero_point_term_to_add_eV": {"r²SCAN+rVV10": 0.22}}], "states": {"about": "All of these are r²SCAN+rVV10's, unless a key names another method. An atom's number is its place in the cell, and a bonded neighbour is any atom within about 1.3 times the sum of the covalent radii, which at a saddle can be a mere contact. Energies count from the surface before the step, with any arriving gas far away. Stiff vibrations are the harmonic ones above 1300 cm⁻¹, of the atoms around the reacting bonds alone. An atom's moment is that within its Voronoi cell. A slab's gap and edges are those of the whole thin slab at its k-points, surface states and underside included, so they aren't the material's own. Those points omit Γ, so they can overstate even the slab's gap, and serve only to compare states. The dipole is the whole cell's, and is positive where its positive end is on top. Bader's charges are left out where their basins were doubtful, and on a slab with covalent bonds between like atoms, where their signs can mislead. Hirshfeld's are on another scale, and are usually several times smaller. ", "in_order": [{"state": "the surface before the step", "is": "a minimum", "bonded_neighbours_Å": {"Si49": "F73 1.59, F85 1.60, Si46 2.34, Si56 2.36"}, "hirshfeld_charges_e": {"Si49": 0.32}, "gap_eV": {"r²SCAN+rVV10": 2.02, "HSE06-D3(BJ)": 2.45}, "band_edges_from_the_vacuum_eV": {"r²SCAN+rVV10": {"highest_filled": -7.08, "lowest_empty": -5.07}, "HSE06-D3(BJ)": {"highest_filled": -7.45, "lowest_empty": -4.99}}, "dipole_e_Å": -1.25}, {"state": "the arriving gas", "is": "an atom of H", "bonded_neighbours_Å": {"H87": "none"}, "hirshfeld_charges_e": {"H87": 0.0}, "moments_muB": {"molecule": 1.0, "H87": 1.0}}, {"state": "the path's start", "is": "no minimum, but the point from which DFT's free relaxation began, as the potential's search placed it", "energy_eV": -0.08, "lengths_Å": {"Si49–H87": 3.09}}, {"state": "the path's end", "is": "a minimum", "energy_eV": -1.31, "lengths_Å": {"Si49–H87": 1.47}, "stiff_vibrations_per_cm": [2263], "bonded_neighbours_Å": {"Si49": "H87 1.47, F85 1.60, F73 1.61, Si46 2.39", "H87": "Si49 1.47"}, "hirshfeld_charges_e": {"Si49": 0.38, "H87": -0.06}, "moments_muB": {"cell": 1.0, "Si56": 0.51}, "gap_eV": {"r²SCAN+rVV10": 1.02, "HSE06-D3(BJ)": 1.4}, "dipole_e_Å": -1.16, "other_bonds_since_the_reactants": "Si49–Si56 parted"}]}, "structures": {"about": "Positions in Å of the reacting groups and the atoms that hold them, with the vacuum along +z. The minima and saddles are r²SCAN+rVV10's. The slab is periodic in its plane, so two bonded atoms may be printed a cell apart.", "the path's start": "Si46 5.72 2.65 12.91; Si49 5.40 3.61 15.02; Si56 3.89 5.42 14.93; F73 4.56 2.53 15.84; F85 6.81 3.52 15.78; H87 5.21 4.25 18.04", "the path's end": "Si46 5.75 2.67 13.13; Si49 5.77 3.03 15.50; Si56 3.69 5.46 14.71; F73 5.59 1.49 15.92; F85 7.20 3.30 16.16; H87 4.74 3.75 16.25"}, "notes_on_the_results": {"doubts": ["By the path's end, Si49–Si56 parted too. The search didn't ask for that, and the energies include it."]}, "run_times": ["search for the lowest product with the learned potential PET-MAD and D3(BJ), 2 runs (86 to 87 atoms): 167 to 288 s each on 16 vCPUs (AMD EPYC, Intel Xeon).", "relaxations with the learned potential PET-MAD and D3(BJ) (86 atoms): 200 s on 8 vCPUs (AMD EPYC).", "search for the step's paths with the learned potential PET-MAD and D3(BJ), 2 runs (87 atoms): 213 to 567 s each on 16 vCPUs (Intel Xeon).", "starts for a second search with the learned potential PET-MAD and D3(BJ), 2 runs (87 atoms): 126 to 146 s each on 8 vCPUs (AMD EPYC, Intel Xeon).", "searches for saddles and their ends with a learned potential, and not DFT, 2 runs (87 atoms): 22 to 154 s each on one shared H100.", "single points of a molecule or a capped cluster in HSE06-D3(BJ), ωB97M-V, r²SCAN+rVV10, in a triple-zeta basis, in PySCF, 3 runs (1 to 18 atoms): 7 to 349 s each on 8 vCPUs (AMD EPYC, Intel Xeon).", "CCSD(T) of a molecule or a capped cluster in a triple-zeta basis, with MP2 in a quadruple-zeta one, in PySCF, 2 runs (17 to 18 atoms): 418 to 3,281 s each on 16 vCPUs (AMD EPYC, Intel Xeon).", "CCSD(T) of a molecule or a capped cluster in a triple-zeta basis, with MP2 in a quadruple-zeta one, in PySCF (1 atoms): 4 s on 8 vCPUs (AMD EPYC).", "search for open lines to the bond with the learned potential PET-MAD and D3(BJ) (87 atoms): 512 s on 16 vCPUs (AMD EPYC).", "search for an intact product with the learned potential PET-MAD and D3(BJ) (87 atoms): 598 s on 16 vCPUs (AMD EPYC)."]}